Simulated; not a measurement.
{"formula": "Ba3OSeS", "space_group": "P2_1/m", "property": "Bader charges", "method": {"name": "r²SCAN+rVV10, with Bader's analysis of the density", "program": "our DFT code", "known_error": "In our tests on over 100 crystals, our DFT code's and VASP's mean charges of an element differed by 0.01 e in the median, and by about 0.3 e at most, in perchlorates, where our DFT code's match a calculation with all the electrons."}, "notes": ["A Bader charge is not an oxidation state: in a salt it's usually smaller, and in an alloy it also counts how the atoms share the space.", "Our own script averages the atoms' charges, and gives any maximum of the density on a bond between two like atoms of a non-metal or metalloid to those atoms.", "The remaining notes are on the crystal's structure and ground state.", "The gap in r²SCAN+rVV10 is typically 20 to 30% too narrow, by our tests."], "values": {"mean_charges_e": {"Ba": 1.44, "O": -1.41, "Se": -1.47, "S": -1.45}, "mean_basin_volumes_Å3": {"Ba": 29.5, "O": 18.0, "Se": 47.2, "S": 37.6}}, "structure": {"cell": {"a": 9.247, "b": 4.479, "c": 9.957, "beta": 101.39}, "sites": [["Ba", "2e", 0.0775, 0.25, 0.3385], ["Ba", "2e", 0.3289, 0.25, 0.986], ["Ba", "2e", 0.596, 0.25, 0.3416], ["O", "2e", 0.5929, 0.25, 0.1017], ["Se", "2e", 0.686, 0.25, 0.719], ["S", "2e", 0.1564, 0.25, 0.6499]], "relaxed_in": "r²SCAN+rVV10", "starting_structure": "a calculated one from the Alexandria database"}, "ground_state": {"method": "r²SCAN+rVV10", "program": "our DFT code", "energy_above_hull_meV_per_atom": 104, "magnetic_order": "none"}, "notes_on_the_results": {"notes": ["The basins leave out 5% of the cell, where the density is under 0.001 electrons per bohr³."]}, "run_times": {"this_property": ["Our DFT code, r²SCAN+rVV10 single point with Bader charges (12 atoms, 100 k-points): 14 s on 16 vCPUs (AMD EPYC)."]}}